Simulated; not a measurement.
{"material": "amorphous Hf₉₀Zr₁₀ oxide", "nominal_atomic_percent": {"Hf": 30.0, "O": 66.67, "Zr": 3.33}, "how_its_cells_were_made": "The learned potential PET-MAD-S 1.6 cooled 6 melts of about 100 atoms (starting temperature 4200 to 4500 K) at 92 to 290 K/ps, with its pressure corrected to DFT's, to 45% of their starting temperature, and then to 300 K in a few ps. VASP, in r²SCAN+rVV10 without spin, then relaxed each glass's atoms and volume at 0 K. Springs kept the hot anions from pairing. So fast a quench leaves more disorder than a real glass has, and the composition may really crystallise or unmix.", "cell": "Number 5 of 6. One cell's values scatter about the glass's.", "atoms_in_the_cell": {"Hf": 30, "O": 68, "Zr": 4}, "structure": {"method": "A learned potential's quench, last relaxed in r²SCAN+rVV10 by our DFT code.", "cubic_cell_side_angstrom": 10.695, "positions_angstrom": {"Hf": [[1.87, 5.4, 10.23], [6.3, 3.06, 8.69], [10.06, 0.86, 4.26], [0.25, 2.43, 1.43], [3.46, 3.74, 1.82], [6.49, 6.02, 2.99], [6.85, 3.11, 1.37], [9.53, 9.17, 1.84], [5.99, 8.77, 1.88], [0.51, 0.79, 8.87], [8.08, 1.32, 6.89], [1.82, 9.23, 6.96], [3.0, 2.88, 8.44], [5.06, 3.98, 5.83], [10.16, 5.87, 2.37], [2.78, 7.49, 1.93], [1.39, 4.18, 4.8], [1.97, 10.57, 2.48], [7.89, 10.64, 9.9], [4.36, 8.19, 4.94], [2.83, 1.32, 5.51], [3.19, 8.63, 9.77], [10.57, 7.9, 9.82], [8.38, 3.65, 4.23], [10.05, 3.88, 8.63], [3.94, 0.91, 0.17], [7.63, 9.26, 4.97], [5.16, 10.38, 7.46], [10.13, 6.75, 6.82], [5.38, 0.99, 3.41]], "O": [[3.99, 1.39, 7.29], [4.91, 2.27, 1.67], [1.0, 10.27, 4.38], [9.46, 4.93, 7.07], [1.31, 9.5, 9.0], [0.72, 2.61, 7.96], [0.9, 8.79, 2.16], [0.7, 4.42, 1.46], [9.07, 10.54, 5.78], [8.33, 7.59, 6.05], [6.67, 3.04, 6.6], [5.17, 10.57, 1.56], [4.41, 6.07, 5.87], [2.86, 3.68, 10.48], [9.16, 2.34, 5.48], [9.85, 9.73, 10.5], [8.67, 10.18, 3.39], [6.64, 4.81, 4.62], [6.53, 4.23, 10.35], [3.3, 5.68, 1.14], [2.95, 4.21, 3.63], [9.81, 7.57, 3.49], [3.66, 10.05, 5.9], [6.98, 2.33, 3.29], [8.15, 4.8, 2.33], [6.61, 1.0, 8.42], [5.91, 8.51, 6.3], [7.62, 9.47, 0.93], [8.36, 2.91, 8.49], [1.68, 7.44, 0.12], [3.53, 6.47, 9.36], [2.24, 1.88, 1.61], [4.72, 7.14, 3.15], [2.79, 3.41, 6.18], [6.59, 6.87, 1.08], [4.72, 2.26, 9.64], [9.22, 0.39, 8.39], [4.45, 10.22, 9.44], [6.6, 0.23, 5.96], [7.43, 1.6, 0.26], [1.08, 7.26, 8.09], [5.74, 9.68, 3.85], [0.14, 8.52, 6.04], [2.0, 4.73, 8.33], [4.67, 4.13, 7.86], [2.71, 9.93, 0.72], [9.12, 7.52, 8.5], [4.7, 2.29, 4.83], [1.07, 2.17, 4.56], [3.58, 8.41, 7.8], [2.97, 8.85, 3.42], [10.12, 4.77, 4.15], [7.25, 7.83, 3.4], [1.42, 6.42, 3.06], [5.39, 4.65, 1.88], [3.39, 0.72, 3.62], [10.39, 2.23, 10.29], [0.01, 0.45, 2.12], [9.51, 2.5, 2.87], [2.32, 1.27, 9.61], [9.71, 7.29, 0.91], [2.52, 7.75, 5.62], [6.84, 9.29, 8.73], [1.4, 0.46, 6.95], [6.18, 6.33, 8.83], [4.43, 7.99, 0.61], [1.16, 5.77, 5.99], [10.56, 5.48, 9.79]], "Zr": [[0.94, 8.15, 4.21], [2.9, 6.25, 7.26], [5.3, 5.95, 10.59], [7.16, 7.61, 7.79]]}}, "density": {"method": "The volume that VASP's r²SCAN+rVV10 gave after the learned potential's quench.", "known_error": "It was 4% from the measured density (root mean square) in 45 oxide glasses and dense films.", "g_per_cm3": 9.24}, "thermal_conductivity": {"method": "Calculated by the harmonic theory of Allen and Feldman, in r²SCAN+rVV10 without spin, by our plane-wave PAW DFT code. That relaxed the cell's atoms again at its volume, to 0.003 eV/Å, and found its force constants by perturbation theory, at 500 eV and Γ. They were interpolated to 4×4×4 wavevectors, with the long-ranged forces of the Born charges. A mode's diffusivity sums its couplings to the others by the heat flux, and we gave that sum's delta function a Gaussian's standard deviation of 1.1 meV, which is four spacings of the lower half of the modes. The modes have Bose–Einstein statistics, and the structure is frozen at every temperature. Anharmonicity, the long free paths of sound waves, any electrons' heat and a film's interfaces are left out.", "known_error": "It usually reads low, and it failed its check on films. For about 55 bulk oxide glasses at room temperature, it gave a median 0.8 of the measured value, and 0.65 to 1.1 for eight in ten. About a quarter of those were measured as diffusivities, which we multiplied by our own heat capacities. For 19 oxide and nitride films the median was 0.8 too, but that range was 0.5 to 1.6, and it predicted the changes between one laboratory's films no better than assuming none. In–Zn and In–Ga–Zn oxides read 0.45 to 0.75, and no oxide of Hf or Zr could be checked. Other temperatures are nearly unchecked, and the cold values can be much lower still, as Si₃N₄'s was at 100 K.", "at_300_k_w_per_m_k": 0.907, "along_x_y_and_z_at_300_k_w_per_m_k": [0.856, 0.955, 0.91], "by_temperature_w_per_m_k": {"100 K": 0.419, "150 K": 0.594, "200 K": 0.732, "250 K": 0.834, "300 K": 0.907, "400 K": 1.0, "500 K": 1.05, "600 K": 1.08}}, "dielectric_response": {"method": "Perturbation theory in r²SCAN+rVV10 by our DFT code, on a shifted 2×2×2 mesh, with the ions' part from the harmonic modes at Γ. One soft mode can dominate that part in a cell.", "known_error": "These weren't themselves checked against measurements. In 356 oxide cells both constants were a median 2% above those of a method in VASP, whose static constant erred by about 25% against measured oxides. That one was 1.6 to 1.8 times too high for five of nine films with much La or Zr, and only 0.4 to 0.6 of the four highest measured constants, those of Nb₂O₅, SrTa₂O₆, LaLuO₃ and a bismuth borate.", "electronic_dielectric_constant": 4.53, "static_dielectric_constant": 18.7, "mean_born_charges_e": {"Hf": 5.01, "O": -2.5, "Zr": 4.99}}, "notes_on_the_results": {"remarks": ["1 of the 6 melts showed Bragg peaks at first, and ended amorphous only when cooled again, faster."]}, "run_times": ["r²SCAN+rVV10 relaxation, perturbation theory with a field and Allen–Feldman sums in our DFT code (102 atoms): 964 s on 16 vCPUs (AMD EPYC)."]}